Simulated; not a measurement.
{"formula": "Cd2Re2O7", "space_group": "Fd-3m", "property": "a calculation that gave no result", "of": "relaxed structure and ground state", "method": {"name": "r²SCAN", "program": "VASP 6.6.1", "in_general": "The crystal is relaxed with density functional theory in VASP, a plane-wave PAW code, using r²SCAN, a meta-GGA functional, with spin. DFT starts from a learned potential's guess (PET-MAD or PET-OMat) where that lies near the starting structure, and from the starting structure too where the guess goes far. A few collinear magnetic orders are tried wherever a moment survives, and the relaxation keeps the starting symmetry unless such an order lowers it. All this is at 0 K, for perfectly ordered crystals, without zero-point energy, spin–orbit coupling, a Hubbard U or long-range dispersion forces. VASP gives the energies, forces and stresses, and our own optimiser moves the atoms and the cell, with the stress corrected for the finite cutoff."}, "notes": ["Its times may leave out other runs that it had begun."], "structure": {"relaxed_in": null, "starting_structure": "a measured one from the Crystallography Open Database", "before_relaxation": {"space_group": "Fd-3m", "origin_choice": 2, "cell": {"a": 10.219}, "sites": [["Cd", "16c", 0, 0, 0], ["Re", "16d", 0.5, 0.5, 0.5], ["O", "8a", 0.125, 0.125, 0.125], ["O", "48f", 0.4411, 0.125, 0.125]]}}, "notes_on_the_results": {"notes": ["The electrons did not reach self-consistency."]}, "run_times": {"this_calculation": ["VASP, r²SCAN single point, 4 runs (22 atoms, light settings): from 2.2 min (4×4×4 k-mesh) to 9.6 min (4×4×4 k-mesh, spin-polarised) on 4 vCPUs, summing to 22 min.", "VASP, r²SCAN single point, 6 runs (spin-polarised): from 11 min (22 atoms, 6×6×6 k-mesh) to 69 min (44 atoms, 108 k-points) on 16 vCPUs (AMD EPYC), summing to 3.6 h.", "The learned potential PET-OMat, finite-difference Hessian to precondition DFT's relaxation, 3 runs: from 8 s (22 atoms) to 15 s (44 atoms) on 4 vCPUs, summing to 36 s.", "VASP, r²SCAN relaxation, 3 runs (spin-polarised): from 29 min (22 atoms, 4×4×4 k-mesh, 3 steps) to 3.1 h (44 atoms, 32 k-points, 8 steps) on 16 vCPUs (AMD EPYC), summing to 6.5 h.", "VASP, r²SCAN single point with band energies, with its SCF unconverged, 2 runs (22 atoms, 6×6×6 k-mesh, spin-polarised): 33 to 34 min each on 16 vCPUs (AMD EPYC).", "VASP, check of an input that wasn't run, unfinished: 2 s on 16 vCPUs (AMD EPYC).", "Together these used 182 vCPU-hours."]}}